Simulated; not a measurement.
{"step": "N2H4* → NH2NH* + H*", "covered_by": "F*, 8 in the cell, or 7.8 a nm²", "face": "Ir(111)", "about": "Part of a network of reactions for the thermal atomic layer deposition of Ir on itself. The slab was cut from the crystal at rev-vdW-DF2's lattice (a = 3.859 Å), and is 11.1 Å thick, with its lowest 67% of atoms held. In rev-vdW-DF2's tests of this slab with Cl, CO and an adatom, a finer k-mesh than the energies' moved an energy of adsorption by up to 0.02 eV (1.0%), a wider cell (where the site was the same) by 0.05 eV (2.3%), and more held layers by 0.06 eV (2.9%), where the percentages are of those energies' mean size.", "method": "Plane-wave PAW DFT in our DFT code. rev-vdW-DF2 made the structures and vibrations, from starts that learned potentials proposed, and r²SCAN+rVV10, optB88-vdW and RPBE are single points on those structures. optB88-vdW is close kin to rev-vdW-DF2, so their agreement shows little. RPBE has no dispersion, so it binds large fragments too weakly, to the slab and to each other. A star marks what is adsorbed. Energies are electronic, with no zero-point energy unless they say so. PET-MAD ran with D3 dispersion. The slab is Ir96, with its lowest 64 atoms held, in a cell of 1.03 nm² by 27.5 Å, with a dipole correction. Its k-mesh is 2×2 shifted for structures and 3×3 shifted for energies, which are extrapolated from a Gaussian smearing of 0.2 eV. Each energy had a search for lower electronic states. rev-vdW-DF2's also tested for a magnet, and the other methods have spin only where it found one. In a bond or a structure the slab's atoms are marked (s) and the layer's (l), and z is from the slab's highest atom under the layer alone. Atoms count as bonded within 1.22 times the sum of their covalent radii plus 0.1 Å, and hollows of different stacking aren't told apart. Wavenumbers are with the slab held still, so by the reduced mass the stretch of a bond to one of its atoms is too low, by up to about half where that atom is much the lighter. The layer is held still too, so the stretch of a heavy atom's bond to one of its light atoms can be several times too low. The layer's copies are spectators, and whatever the equation names is added to them. Every structure has that same count, which stay whole on the slab but are arranged anew, and its energy is taken against the layer alone, as its own search arranged it, which needn't be the lowest way. What is added can squeeze the spectators into the rest of a small cell, which can cost more than on a wide face at this coverage. Only a metal atom that is added, bare or in a complex, may bond to spectators, and not if one of its ligands is their like. Any other bond to one counts as another species, and so as another step. Whether such a layer would form, or last at a process's temperature, isn't tested here. Each reactant and product is at its lowest found, in a cell of its own with the whole layer.", "the_layer_alone_in_rev-vdW-DF2": {"copies_by_their_bonds": {"F to 1 Ir": 8}}, "search": "The learned potential PET-MAD began 18 scans and 40 guesses with the bonds half made, tried tops in 64 further arrangements of the spectators, and refined the lowest. DFT tried 3 of its lowest paths, and a lower one may exist. Moves between sites, of the spectators too, are taken to be faster than the step.", "known_errors": ["Against 15 barriers of small molecules on Ru, Rh, Ir and NiAl, derived from measurements (three are those of functionals that match molecular beams, one of them RPBE), the mean absolute error was 0.41 eV (46% of the mean size) in rev-vdW-DF2, 0.50 (55%) in r²SCAN+rVV10, 0.35 (39%) in optB88-vdW and 0.16 (18%) in RPBE. On average rev-vdW-DF2 put the 7 from the gas 0.56 eV (77%) too low, the 5 splittings on the surface 0.29 eV (31%) too low and the 3 recombinations 0.28 eV (22%) too high. In rev-vdW-DF2, 29 differences between them of over 0.2 eV (0.87 on average) were 58% off, and 86% had the right sign. So rev-vdW-DF2 missed our pass mark (0.2 eV and 25%, with differences under 50% off and 85% right in sign). RPBE met it. Trends between faces are barely tested. No measured case had a halogen, a precursor or a large ligand, or was on Mo or a silicide.", "That check is of clean faces. Among spectators only two values were checked, water's binding among O on Ru and CO's barrier to burning among O on Rh (with 0.44 of a layer, against the measured 0.5), and the mean absolute error was 0.18 eV (20% of the mean size) in rev-vdW-DF2, 0.33 (37%) in r²SCAN+rVV10, 0.18 (21%) in optB88-vdW and 0.27 (30%) in RPBE. These are too few for a pass.", "A lower arrangement may exist. A fragment that is no step's reactant has seldom had such a start.", "Of 161 random states and tops on covered faces, a search twice as long from another seed found one lower by over 0.1 eV for 29 (18%), by 1.12 eV at most, and only a higher one for 25. It found one for 1 of the 2 that had none.", "In 14 random cases with no spin in the narrower cells, VASP's r²SCAN+rVV10 gave the saddles' heights over their two ends within 0.008 eV of this program's on average (1.0% of their mean size), and 0.04 eV at worst."], "outcome": "The top is a saddle that was converged on DFT's forces, with a negative curvature along its mode. DFT relaxations from its two sides gave the structures before and after it. Those could stop at 0.05 eV/Å, so either may be a shelf and no true minimum.", "top_above_the_reactants_eV": {"covered": {"rev-vdW-DF2": 1.78, "r²SCAN+rVV10": 1.96, "optB88-vdW": 1.83, "RPBE": 1.72, "range": "0.24 eV, 13% of their mean size (0.18 eV without RPBE)"}, "clean": {"rev-vdW-DF2": 0.69, "r²SCAN+rVV10": 0.74, "optB88-vdW": 0.71, "RPBE": 0.72}}, "top_above_the_free_molecule_eV": {"covered": {"rev-vdW-DF2": -2.1, "r²SCAN+rVV10": -2.38, "optB88-vdW": -2.04, "RPBE": -0.94, "range": "1.44 eV, 77% of their mean size (0.34 eV without RPBE)", "signs": "agree"}, "clean": {"rev-vdW-DF2": -1.04, "r²SCAN+rVV10": -1.26, "optB88-vdW": -0.93, "RPBE": -0.02}}, "top_above_the_products_eV": {"covered": {"rev-vdW-DF2": 1.12, "r²SCAN+rVV10": 1.21, "optB88-vdW": 1.11, "RPBE": 1.1, "range": "0.11 eV, 10% of their mean size (0.10 eV without RPBE)"}, "clean": {"rev-vdW-DF2": 1.02, "r²SCAN+rVV10": 1.14, "optB88-vdW": 1.01, "RPBE": 0.96}}, "reaction_energy_eV": {"covered": {"rev-vdW-DF2": 0.67, "r²SCAN+rVV10": 0.75, "optB88-vdW": 0.73, "RPBE": 0.62, "range": "0.13 eV, 19% of their mean size (0.08 eV without RPBE)", "signs": "agree"}, "clean": {"rev-vdW-DF2": -0.33, "r²SCAN+rVV10": -0.4, "optB88-vdW": -0.3, "RPBE": -0.24}}, "rise_of_the_top_from_the_clean_face_eV": {"rev-vdW-DF2": -1.07, "r²SCAN+rVV10": -1.12, "optB88-vdW": -1.11, "RPBE": -0.92, "range": "0.20 eV, 19% of their mean size (0.05 eV without RPBE)", "signs": "agree"}, "rates": {"about": "By transition-state theory, at kT/h over the highest in free energy of the top and the two sides, with no tunnelling, diffusion or count of equivalent paths. Where two fragments meet, a constant is per site, and is to be multiplied by both coverages. The adsorbate's atoms vibrate harmonically on a rigid slab, with imaginary modes and those under 50 cm⁻¹ raised to that, which understates the entropy of what is loosely bound. They leave out the layer's own vibrations and the entropy of its arrangements.", "°C": [200, 300, 400], "forward": {"rev-vdW-DF2_zero_point_change_to_the_top_eV": -0.23, "rev-vdW-DF2_prefactor_over_the_top_at_300_°C_per_s": "9.8e+12", "log10_rate_constant_per_s": {"rev-vdW-DF2": [-3.7, -0.7, 1.4], "r²SCAN+rVV10": [-5.5, -2.2, 0.1], "optB88-vdW": [-4.2, -1.1, 1.0], "RPBE": [-3.0, -0.1, 1.9], "range": [2.5, 2.1, 1.8], "range_without_RPBE": [1.8, 1.5, 1.3]}}, "backward": {"rev-vdW-DF2_zero_point_change_to_the_top_eV": -0.06, "rev-vdW-DF2_prefactor_over_the_top_at_300_°C_per_s": "8.5e+12", "log10_rate_constant_per_s": {"rev-vdW-DF2": [1.6, 3.6, 5.1], "r²SCAN+rVV10": [0.7, 2.9, 4.4], "optB88-vdW": [1.7, 3.7, 5.1], "RPBE": [1.8, 3.8, 5.2], "range": [1.1, 0.9, 0.8], "range_without_RPBE": [1.0, 0.8, 0.7]}}, "from_the_gas": {"about": "Of an ideal gas that is trapped at every collision, and then either leaves or takes this step, on 15 sites a nm². It assumes a free way to where the path begins, which may be a ready hole in the layer, so the real chance may be orders of magnitude lower.", "collisions_per_site_and_s_at_10_Pa": [14000.0, 13000.0, 12000.0], "log10_chance_per_collision_if_the_way_in_is_free": {"rev-vdW-DF2": [0.0, 0.0, 0.0], "r²SCAN+rVV10": [0.0, 0.0, 0.0], "optB88-vdW": [0.0, 0.0, 0.0], "RPBE": [0.0, 0.0, 0.0], "range": [0.0, 0.0, 0.0], "range_without_RPBE": [0.0, 0.0, 0.0]}}}, "in_rev-vdW-DF2": {"apart": {"N2H4*": "N to 1 Ir (×2)", "H*": "H to 1 Ir", "NH2NH*": "N to 2 Ir; N to 1 Ir"}, "along_the_path": {"before": {"eV_against_the_top_on_the_structures_mesh": -1.34, "parting_N4–H5_Å": 1.03, "bonded": "N to 1 Ir (×2)"}, "top": {"eV_against_the_top_on_the_structures_mesh": 0.0, "parting_N4–H5_Å": 1.55, "bonded": "N to 1 Ir (×2); H to 1 Ir"}, "after": {"eV_against_the_top_on_the_structures_mesh": -0.48, "parting_N4–H5_Å": 2.72, "bonded": "N to 1 Ir (×2); H to 1 Ir"}}, "at_the_top": {"bonds_to_the_slab_Å": {"N1–Ir(s)": [2.09], "N4–Ir(s)": [2.08], "H5–Ir(s)": [1.73]}, "own_bonds_Å": {"N1–H2": 1.04, "N1–H3": 1.04, "N1–N4": 1.45, "N4–H6": 1.03}, "bader_charge_e": 0.28, "bader_charges_e": {"N1": -0.68, "H2": 0.49, "H3": 0.47, "N4": -0.58, "H5": 0.16, "H6": 0.42}, "work_function_eV": {"the_layer_alone": 7.64, "with_it": 6.73}, "wavenumbers_cm-1": "1021i 235 266 346 444 545 669 805 865 904 1154 1182 1265 1300 1510 3123 3213 3281", "to_the_nearest_spectators_Å": ["H2–F(l) 1.87", "H3–F(l) 1.93", "H2–F(l) 2.20"], "structure_Å": "N1 0.00 0.00 1.97; H2 -0.90 0.32 2.38; H3 0.38 -0.85 2.43; N4 0.97 1.07 1.95; H5 2.18 0.21 1.52; H6 0.78 1.75 2.71; Ir(s) -0.30 -0.45 -0.04; Ir(s) 1.07 1.87 0.04; Ir(s) 2.46 -0.45 -0.05; F(l) -1.71 1.94 1.92; F(l) 0.97 -2.64 1.98; F(l) -2.88 -0.51 1.92"}}, "doubts": ["The barrier to getting through the layer from the gas has no estimate here, and may be what limits this step."], "run_times": ["a search for a fragment's layers with the learned potential PET-MAD (118 atoms): 2,085 s on 16 vCPUs (AMD EPYC).", "anneals by molecular dynamics, and relaxations with a learned potential, and not DFT (104 atoms): 139 s on one shared H100.", "relaxations with a learned potential, and not DFT (104 atoms): 1 s on one shared H100.", "rev-vdW-DF2 relaxation of a slab in our DFT code, 4 runs (104 atoms): 63 to 92 s each on 16 vCPUs (AMD EPYC).", "rev-vdW-DF2 single point on a slab in our DFT code, with a search for lower electronic states, 3 runs (104 to 110 atoms): 214 to 2,348 s each on 16 vCPUs (AMD EPYC, Intel Xeon).", "a search for a fragment's poses with the learned potential PET-MAD (102 atoms): 273 s on 16 vCPUs (AMD EPYC).", "a search for a step's saddles with the learned potential PET-MAD, 2 runs (102 to 110 atoms): 1,765 to 2,232 s each on 16 vCPUs (AMD EPYC, Intel Xeon).", "a search for a fragment's poses among spectators with the learned potential PET-MAD (110 atoms): 536 s on 16 vCPUs (Intel Xeon).", "rev-vdW-DF2 search for a saddle and its ends in our DFT code, with the learned potential PET-MAD choosing the steps (110 atoms): 3,174 s on 16 vCPUs (Intel Xeon).", "r²SCAN+rVV10 single point on a slab in our DFT code, with a search for lower electronic states, 2 runs (104 to 110 atoms): 203 to 1,878 s each on 16 vCPUs (AMD EPYC, Intel Xeon).", "optB88-vdW single point on a slab in our DFT code, with a search for lower electronic states, 2 runs (104 to 110 atoms): 79 to 80 s each on 16 vCPUs (AMD EPYC).", "RPBE single point on a slab in our DFT code, with a search for lower electronic states, 2 runs (104 to 110 atoms): 52 to 57 s each on 16 vCPUs (AMD EPYC).", "rev-vdW-DF2 force constants of an adsorbate by finite differences in our DFT code (110 atoms): 1,070 s on 16 vCPUs (AMD EPYC)."]}